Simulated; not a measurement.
{"formula": "Cu2FeGeS4", "space_group": "I-42m", "property": "magnetic ground state among collinear orders", "method": {"name": "r²SCAN", "program": "dft", "known_error": "On insulators without a U in our tests, it told rightly whether a magnet has a net moment or is an antiferromagnet in 124 of 135, missed measured ordered moments by 0.4 μB on average, and gave an order to 9 of 22 that really have none."}, "notes": ["The moments are spins alone, and a site's is that within a sphere whose radius is about 0.4 of its atom's shortest bond."], "caution": "Some of these results are doubtful; see the notes after them.", "values": {"magnetic_order": "antiferromagnetic", "kind_of_order_is_decided_in_this_method": true, "net_moment_μB_per_formula_unit": 0.0, "site_moments_μB": {"Cu": [0.04, -0.04], "Fe": [3.21, -3.21], "S": [0.04, -0.04]}, "list_of_orders": [{"order": "the ground state's order (spins opposed in half of the Fe–Fe pairs at 5.31 Å and half at 6.43 Å)", "energy_meV_per_magnetic_atom": -14.6}, {"order": "spins opposed in all of the Fe–Fe pairs at 5.31 Å and half at 6.43 Å", "energy_meV_per_magnetic_atom": -11.7}, {"order": "spins opposed in none of the Fe–Fe pairs at 5.31 Å and all at 6.43 Å", "energy_meV_per_magnetic_atom": -5.0}, {"order": "parallel spins", "energy_meV_per_magnetic_atom": 0}]}, "structure": {"cell": {"a": 5.313, "c": 10.435}, "sites": [["Cu", "4d", 0, 0.5, 0.25], ["Fe", "2a", 0, 0, 0], ["Ge", "2b", 0, 0, 0.5], ["S", "8i", 0.2453, 0.2453, 0.374]], "relaxed_in": "r²SCAN", "starting_structure": "a measured one from the Crystallography Open Database"}, "measured": ["The measured magnetic order of its Fe atoms is antiferromagnetic, k = (1/2, 0, 1/2), at 4.2 K, by neutron diffraction, on a powder (Wintenberger, Materials Research Bulletin, 1979).", "The measured ordered moment of its Fe atoms is 3.5 ± 0.3 μB, at 4.2 K, by neutron diffraction, on a powder (Wintenberger, Materials Research Bulletin, 1979).", "A real order can be non-collinear, or repeat over a longer distance than any of the few arrangements that are calculated.", "An ordered moment that is measured by neutrons includes the orbital part, and in an antiferromagnet is lowered by zero-point fluctuations of the spins, while a calculated one is the spin within a sphere."], "ground_state": {"method": "r²SCAN", "program": "dft", "energy_above_hull_meV_per_atom": 0}, "notes_on_the_results": {"notes": ["By their coarse meshes of k-points, the list's energies can be several meV off.", "Spins are opposed in half of the Fe–Fe pairs at 5.31 Å and in half at 6.43 Å. The spins form alternating (101) layers, 4.7 Å apart.", "This is the lowest state found from five collinear starts. The list's distances and energies, per Fe, are from rougher runs with fewer k-points, on the structure relaxed from parallel spins. With the full k-points, and relaxed only where that promised a gain, this state lies 13.6 meV per Fe below parallel spins. The list leaves out the state without moments, which lies at +2217.", "Without a U, the gap in r²SCAN of a compound with moments on an open d shell can be several times too narrow."]}}